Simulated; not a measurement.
{"formula": "Ca2TaPt3Ge4", "space_group": "P-4m2", "property": "plasma frequency and Fermi velocity", "method": {"name": "r²SCAN", "program": "The DFT code and BoltzTraP2 26.3.1", "known_error": "In our tests on 28 metals, its plasma frequencies missed the measured ones by 13% in the median and were mostly too high, most of all in the magnets Fe and FeSn, at 1.7 and 2.6 times the measured."}, "notes": ["BoltzTraP2 interpolated the bands from 693 irreducible k-points. The sums over the Fermi surface are at 300 K, without spin–orbit coupling. The plasma frequency is Drude's, unscreened. All electrons are taken to have one mean free path λ, which isn't calculated. Correlations that make electrons heavier are left out."], "structure": {"cell": {"a": 4.155, "c": 11.045}, "sites": [["Ca", "2g", 0, 0.5, 0.2552], ["Ta", "1a", 0, 0, 0], ["Pt", "1b", 0.5, 0.5, 0], ["Pt", "2g", 0, 0.5, 0.628], ["Ge", "1c", 0.5, 0.5, 0.5], ["Ge", "1d", 0, 0, 0.5], ["Ge", "2g", 0, 0.5, 0.8557]], "relaxed_in": "r²SCAN", "starting_structure": "a calculated one from the Alexandria database"}, "values": {"plasma_frequency_eV": 3.44, "rms_fermi_velocity_1e5_m_per_s": 4.79, "resistivity_times_mean_free_path_1e-16_ohm_m2": 22.9, "lowest_plasma_frequency_eV": 1.16, "highest_plasma_frequency_eV": 4.13, "resistivity_times_mean_free_path_along_best_axis_1e-16_ohm_m2": 16.4, "resistivity_times_mean_free_path_along_worst_axis_1e-16_ohm_m2": 110}, "ground_state": {"method": "r²SCAN", "program": "dft", "energy_above_hull_meV_per_atom": 59, "magnetic_order": "none"}, "notes_on_the_results": {"notes": ["The plasma frequency is 4.13 eV in the ab plane and 1.16 along c, with a root mean square of 3.44. On their own k-mesh, these sums have 0.38 states per eV and atom at the Fermi level.", "The resistivity times λ is 16.4 × 10⁻¹⁶ Ω m² in the ab plane and 110 along c, with a harmonic mean of 22.9."]}, "run_times": {"this_property": ["r²SCAN single point with band energies (10 atoms, 256 k-points, bands at 50 k-points): 28 s on 4 vCPUs (AMD EPYC).", "r²SCAN single point with band energies, 6 runs (10 atoms, 256 k-points): from 15 s (bands at 115 k-points) to 31 s (bands at 320 k-points) on 16 vCPUs (AMD EPYC), summing to 2.4 min.", "BoltzTraP2, band interpolation and Boltzmann transport, 4 runs (10 atoms, 8 bands): from 5 s (115 irreducible k-points) to 8 s (693 irreducible k-points) on 4 vCPUs (AMD EPYC), summing to 26 s.", "Together these used 42 vCPU-minutes."]}}